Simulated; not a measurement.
{"material": "amorphous SiO₂/largely crystalline HfO₂ with an oxide layer of 50% Eu and 50% Rb", "family": "dipole layers between amorphous silica and largely crystalline hafnia", "design": {"dopant": "Eu", "codopant": "Rb", "share": 50}, "added_cations_1e14_per_cm2": {"Eu": 3.63, "Rb": 3.63}, "method": "Learned potentials made this structure. NEP89 quenched the two films, and PET-MAD relaxed them, and then, with every mass set to 25 u, melted the middle of the stack at 5000 K, held it at 3200 K for 4.5 ps, cooled it to 1400 K in 9 ps and then to 100 K, and relaxed it. r²SCAN in VASP at 420 eV (PAW, Γ point, dipole correction) then relaxed it for up to 12 steps, towards 0.12 eV/Å. Atoms tagged 0 stayed where the potentials put them, and those tagged 2 moved as one body. A threshold shift is the vacuum step of a blank, which is the same stack with a layer of HfO₂, less this stack's. The learned potential is poor for open 4f shells, so it melted Y in place of Eu, and only the DFT relaxation tells the two apart. There Eu is trivalent, with its 4f electrons held in the core, so their levels are left out of the gap. Our DFT code has no PAW file of Eu, Gd or Yb with 4f in the core, so VASP calculated these cells. The undoped ones are our DFT code's.", "check_against_measurements": "This method missed its check: for six elements, differences between mean shifts were 0.32 V off, where 0.25 was allowed and predicting no change gives 0.44. That supports a large change's direction, and not its size. The other quantities are unchecked. No measured shift was compared for Eu. No measured shift was compared for Rb.", "limits": "There is no silicon channel, gate metal or fixed charge, and the layer was put at the interface by hand. The potentials have no explicit long-range electrostatics. PET-MAD's energies favour large dipoles more than r²SCAN's do, so it probably exaggerates differences between layers. The slab's free faces can set its gap. The melt's height is fixed by an assumed volume for each oxide, which the added thickness mostly repeats.", "note": "This is one small glass. Its step scatters from glass to glass by 0.6 to 1.2 V, depending on the layer, so only the mean of many is a prediction. A state's shares are of its weight inside VASP's PAW spheres, and another division would give other shares.", "zero_of_the_shifts": "The blank only adds HfO₂ to HfO₂, which should shift nothing, yet its vacuum step lies 0.26 ± 0.05 V from that of the stack with no layer, for an unknown cause. So the zero of these shifts is unsure by about that much, and those from the blank were mostly more negative than the measured ones.", "threshold_shift_of_all_cells_V": {"mean": -1.35, "standard_error": 0.097, "cells": 124, "mean_from_the_stack_with_no_layer": -1.085}, "r2SCAN": {"vacuum_step_hafnia_less_silica_eV": 0.021, "slab_gap_eV": 3.695, "highest_filled_state_shares": {"O": 0.94, "Si": 0.0, "Hf": 0.05, "Eu": 0.0, "Rb": 0.0}, "lowest_empty_state_shares": {"O": 0.5, "Si": 0.32, "Hf": 0.01, "Eu": 0.16, "Rb": 0.02}, "threshold_shift_V": -1.638, "largest_force_left_eV_per_angstrom": 0.348, "dopants": {"Eu": {"effective_coordination_number": 4.76, "oxygen_bond_angstrom": 2.239, "share_of_its_oxygens_on_Si": 0.61, "share_of_its_oxygens_on_Hf": 0.39}, "Rb": {"effective_coordination_number": 4.92, "oxygen_bond_angstrom": 2.918, "share_of_its_oxygens_on_Si": 0.5, "share_of_its_oxygens_on_Hf": 0.5}}, "Si_O_Si_bridges": 44, "oxygens_on_one_Si": 8, "O_O_bonds": 0}, "structure_from_the_learned_potentials": {"cell_angstrom": [10.5, 10.5, 29.0], "elements": "O O O O Si O Si O O O O O Si O O Si Si Si O Si Si O O O Si O Si O O Si O O O Si O O O O O Si Si O O Si O O O O O Si Si O O O O O O Si Si O Si O O O Si Si O O Si O O Si O O Hf Hf O O O O O O O O O Hf Hf O Hf O Hf Hf Hf Hf O O Hf O Hf O O O O O O O O Hf Hf O Hf Hf Hf O O O Hf O O O O O O Hf O Hf O O O O O O Hf Hf O O O Hf O O O O Hf Hf Eu Rb O Eu O Rb Rb O O Eu O O O O Eu Rb", "tags": "1011000011011110101110010000111011011111000100010111010000001110010100101121121211222112121112222122121112122222112222212112111112122121111222121111111111111111", "positions_angstrom": [[4.09, 8.496, 9.768], [8.443, 6.073, 7.657], [5.763, 4.453, 11.966], [5.616, 10.49, 11.802], [9.724, 2.888, 8.138], [2.887, 0.908, 7.843], [4.263, 3.494, 6.81], [10.034, 6.24, 5.647], [1.911, 6.957, 10.082], [0.23, 1.655, 10.923], [4.219, 4.968, 6.144], [9.831, 6.601, 10.002], [3.682, 1.718, 9.038], [4.362, 6.114, 10.557], [1.322, 3.928, 13.9], [7.697, 0.242, 5.668], [1.393, 0.484, 10.67], [8.454, 5.959, 6.024], [7.596, 1.531, 11.021], [2.055, 4.631, 12.686], [4.255, 4.98, 11.742], [3.634, 6.554, 8.005], [2.22, 6.694, 5.841], [0.906, 9.658, 9.755], [1.938, 1.7, 6.756], [7.77, 4.581, 5.434], [6.352, 8.117, 5.928], [4.83, 7.526, 5.783], [7.82, 4.954, 10.183], [6.285, 0.699, 10.522], [3.044, 3.865, 11.555], [3.028, 2.708, 6.054], [8.912, 8.816, 8.838], [8.949, 5.53, 9.145], [8.655, 2.882, 6.951], [9.12, 1.717, 9.109], [4.928, 8.464, 13.116], [3.396, 5.62, 13.048], [1.438, 10.256, 12.12], [9.177, 1.169, 10.637], [7.491, 9.409, 8.311], [9.236, 10.458, 5.224], [0.541, 7.594, 7.742], [10.465, 9.52, 12.373], [6.641, 9.567, 5.196], [3.904, 3.24, 8.403], [10.012, 4.357, 8.773], [6.755, 9.826, 9.705], [6.643, 8.289, 7.51], [3.429, 7.084, 9.525], [7.32, 5.143, 11.793], [4.189, 0.39, 14.114], [7.672, 0.173, 7.302], [7.1, 6.722, 11.958], [0.144, 10.117, 7.509], [0.609, 8.67, 5.341], [5.844, 3.1, 6.64], [0.024, 8.908, 8.59], [0.727, 7.261, 6.141], [7.322, 1.73, 5.116], [0.598, 6.745, 11.001], [2.726, 1.295, 10.292], [0.863, 5.456, 11.93], [1.306, 0.767, 5.584], [0.179, 10.134, 5.879], [5.27, 10.02, 13.372], [0.671, 2.4, 7.557], [8.238, 4.474, 12.939], [3.73, 6.478, 6.408], [7.495, 7.1, 5.382], [5.203, 1.4, 9.565], [7.357, 3.101, 6.022], [10.343, 7.106, 18.153], [5.007, 8.819, 20.216], [7.411, 7.146, 23.456], [1.002, 3.622, 19.705], [7.256, 0.943, 16.909], [8.559, 1.896, 23.884], [5.074, 6.982, 18.283], [8.885, 3.648, 22.071], [7.504, 1.764, 19.567], [9.08, 5.321, 16.154], [3.309, 5.393, 23.882], [0.911, 3.644, 21.878], [0.872, 8.896, 23.837], [0.735, 0.18, 19.769], [8.754, 2.011, 17.834], [8.56, 8.894, 23.884], [6.498, 3.652, 19.713], [6.16, 3.648, 21.871], [3.82, 8.652, 18.404], [3.79, 2.175, 18.425], [1.105, 7.139, 19.711], [7.411, 3.646, 23.458], [3.315, 8.9, 23.88], [6.118, 8.898, 23.825], [4.751, 8.898, 22.351], [3.957, 1.928, 16.512], [10.002, 8.897, 22.362], [3.314, 1.897, 23.88], [9.895, 0.212, 18.218], [3.63, 3.646, 22.063], [10.108, 9.789, 13.879], [10.197, 8.826, 20.205], [2.102, 9.15, 19.401], [3.635, 7.147, 22.071], [2.512, 3.819, 18.272], [4.75, 1.898, 22.35], [7.414, 0.145, 23.457], [0.87, 1.898, 23.839], [10.002, 1.898, 22.363], [2.164, 3.645, 23.461], [6.224, 0.192, 19.795], [10.212, 3.558, 18.169], [8.883, 7.15, 22.066], [6.114, 5.397, 23.828], [2.164, 7.146, 23.462], [6.161, 7.145, 21.869], [0.913, 7.149, 21.877], [7.658, 3.746, 17.952], [3.634, 0.149, 22.064], [10.27, 5.378, 20.09], [8.763, 8.954, 16.338], [2.169, 0.146, 23.462], [4.752, 0.172, 18.407], [6.478, 7.111, 19.71], [5.068, 5.412, 20.3], [10.261, 1.955, 20.302], [4.999, 1.994, 20.22], [0.866, 5.401, 23.829], [9.333, 2.187, 15.729], [8.556, 5.399, 23.88], [4.748, 5.396, 22.353], [3.689, 5.402, 18.816], [6.118, 1.899, 23.824], [7.439, 9.115, 19.461], [7.582, 5.354, 19.914], [9.01, 5.352, 18.198], [3.975, 9.012, 16.508], [8.887, 0.146, 22.071], [0.913, 0.146, 21.882], [6.162, 0.146, 21.871], [9.038, 8.675, 18.214], [9.998, 5.4, 22.356], [5.197, 0.242, 16.154], [7.104, 7.187, 15.117], [2.559, 6.983, 18.21], [5.701, 8.127, 11.164], [5.048, 3.828, 18.3], [1.826, 1.345, 14.77], [5.985, 3.73, 15.679], [2.107, 1.608, 19.385], [0.224, 7.949, 12.021], [8.557, 0.145, 15.165], [9.294, 10.177, 11.361], [2.26, 5.42, 20.204], [6.621, 10.16, 14.293], [7.773, 7.035, 18.104], [9.661, 4.063, 14.624], [2.361, 7.944, 14.619]]}, "structure_after_r2SCAN": {"cell_angstrom": [10.5, 10.5, 29.0], "elements": "O O O O Si O Si O O O O O Si O O Si Si Si O Si Si O O O Si O Si O O Si O O O Si O O O O O Si Si O O Si O O O O O Si Si O O O O O O Si Si O Si O O O Si Si O O Si O O Si O O Hf Hf O O O O O O O O O Hf Hf O Hf O Hf Hf Hf Hf O O Hf O Hf O O O O O O O O Hf Hf O Hf Hf Hf O O O Hf O O O O O O Hf O Hf O O O O O O Hf Hf O O O Hf O O O O Hf Hf Eu Rb O Eu O Rb Rb O O Eu O O O O Eu Rb", "tags": "1011000011011110101110010000111011011111000100010111010000001110010100101121121211222112121112222122121112122222112222212112111112122121111222121111111111111111", "positions_angstrom": [[4.022, 8.507, 9.76], [8.443, 6.073, 7.657], [5.72, 4.327, 11.825], [5.537, 10.582, 11.722], [9.724, 2.888, 8.138], [2.887, 0.908, 7.843], [4.263, 3.494, 6.81], [10.034, 6.24, 5.647], [1.87, 6.949, 10.075], [0.221, 1.659, 10.921], [4.219, 4.968, 6.144], [9.805, 6.584, 10.018], [3.674, 1.719, 9.038], [4.321, 6.101, 10.53], [1.348, 3.915, 13.915], [7.697, 0.242, 5.668], [1.384, 0.48, 10.681], [8.454, 5.959, 6.024], [7.59, 1.565, 10.989], [2.059, 4.62, 12.698], [4.23, 4.928, 11.677], [3.634, 6.554, 8.005], [2.22, 6.694, 5.841], [0.9, 9.663, 9.75], [1.938, 1.7, 6.756], [7.77, 4.581, 5.434], [6.352, 8.117, 5.928], [4.83, 7.526, 5.783], [7.776, 4.948, 10.13], [6.28, 0.745, 10.478], [2.969, 3.871, 11.487], [3.028, 2.708, 6.054], [8.91, 8.808, 8.828], [8.937, 5.522, 9.142], [8.655, 2.882, 6.951], [9.128, 1.709, 9.094], [4.789, 8.606, 13.074], [3.449, 5.561, 13.031], [1.392, 10.247, 12.126], [9.169, 1.174, 10.625], [7.491, 9.409, 8.311], [9.236, 10.458, 5.224], [0.541, 7.594, 7.742], [10.409, 9.531, 12.384], [6.641, 9.567, 5.196], [3.904, 3.24, 8.403], [10.012, 4.357, 8.773], [6.764, 9.858, 9.691], [6.643, 8.289, 7.51], [3.39, 7.08, 9.52], [7.258, 5.064, 11.742], [4.02, 0.591, 13.933], [7.672, 0.173, 7.302], [6.972, 6.625, 11.989], [0.144, 10.117, 7.509], [0.609, 8.67, 5.341], [5.844, 3.1, 6.64], [0.024, 8.908, 8.59], [0.727, 7.261, 6.141], [7.322, 1.73, 5.116], [0.572, 6.745, 11.018], [2.729, 1.275, 10.292], [0.866, 5.498, 11.992], [1.306, 0.767, 5.584], [0.179, 10.134, 5.879], [5.124, 10.178, 13.283], [0.671, 2.4, 7.557], [8.203, 4.376, 12.841], [3.73, 6.478, 6.408], [7.495, 7.1, 5.382], [5.213, 1.411, 9.483], [7.357, 3.101, 6.022], [10.103, 7.387, 18.058], [4.766, 9.114, 20.089], [7.18, 7.444, 23.317], [0.78, 3.918, 19.583], [7.097, 1.277, 16.782], [8.328, 2.194, 23.745], [4.838, 7.284, 18.16], [8.654, 3.945, 21.932], [7.259, 2.041, 19.456], [8.864, 5.582, 16.077], [3.078, 5.69, 23.743], [0.68, 3.941, 21.739], [0.641, 9.193, 23.698], [0.51, 0.47, 19.649], [8.572, 2.292, 17.785], [8.329, 9.192, 23.745], [6.264, 3.94, 19.593], [5.929, 3.946, 21.732], [3.577, 8.949, 18.303], [3.565, 2.47, 18.313], [0.876, 7.433, 19.589], [7.18, 3.944, 23.319], [3.084, 9.197, 23.742], [5.888, 9.195, 23.686], [4.52, 9.196, 22.212], [3.743, 2.235, 16.404], [9.772, 9.194, 22.223], [3.083, 2.194, 23.741], [9.67, 0.473, 18.104], [3.399, 3.944, 21.924], [10.055, 9.792, 13.889], [9.965, 9.122, 20.078], [1.86, 9.443, 19.283], [3.404, 7.445, 21.932], [2.293, 4.11, 18.176], [4.519, 2.196, 22.212], [7.183, 0.443, 23.318], [0.639, 2.196, 23.7], [9.771, 2.195, 22.224], [1.933, 3.943, 23.322], [5.992, 0.482, 19.688], [10.004, 3.863, 18.053], [8.652, 7.447, 21.927], [5.883, 5.695, 23.689], [1.933, 7.444, 23.323], [5.93, 7.443, 21.73], [0.682, 7.447, 21.738], [7.455, 4.016, 17.874], [3.403, 0.447, 21.925], [10.038, 5.662, 19.969], [8.499, 9.194, 16.278], [1.938, 0.444, 23.324], [4.534, 0.464, 18.298], [6.231, 7.396, 19.594], [4.834, 5.714, 20.171], [10.022, 2.248, 20.147], [4.763, 2.288, 20.089], [0.636, 5.698, 23.69], [9.258, 2.414, 15.715], [8.326, 5.697, 23.742], [4.517, 5.694, 22.214], [3.455, 5.699, 18.705], [5.887, 2.197, 23.686], [7.189, 9.409, 19.346], [7.334, 5.64, 19.799], [8.778, 5.636, 18.126], [3.717, 9.307, 16.409], [8.656, 0.444, 21.932], [0.682, 0.443, 21.743], [5.931, 0.443, 21.732], [8.804, 8.952, 18.149], [9.767, 5.697, 22.218], [5.016, 0.537, 16.033], [6.857, 7.411, 15.16], [2.328, 7.284, 18.106], [5.681, 8.165, 11.166], [4.821, 4.126, 18.183], [1.626, 1.331, 14.877], [5.827, 3.998, 15.583], [1.867, 1.882, 19.215], [0.172, 7.967, 12.002], [8.433, 0.386, 15.059], [9.259, 10.192, 11.351], [2.022, 5.719, 20.076], [6.471, 10.337, 14.188], [7.548, 7.316, 18.025], [9.622, 4.262, 14.62], [2.346, 8.023, 14.514]]}, "run_times": ["melt and quench of 2 cells with the learned potential PET-MAD, 64 runs (160 atoms): 1,997 to 6,272 s each on 4 vCPUs (AMD EPYC, Intel Xeon).", "r²SCAN relaxation in VASP, 124 runs (160 atoms): 859 to 5,820 s each on 16 vCPUs (AMD EPYC, Intel Xeon).", "HSE06 single point in VASP, 4 runs (160 atoms): 1,174 to 1,704 s each on 16 vCPUs (AMD EPYC).", "r²SCAN relaxation in VASP, with no result as it passed its time limit: 24,004 s on 16 vCPUs (AMD EPYC)."]}